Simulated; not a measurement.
{"series": "The ions of Ru(CO)4L (L neutral), in the gas", "what_changes": "the ligand L", "about": "These values are gathered from the members' own records, and the series may have further members that aren't given here. A pair of members is compared in the methods that have both. The methods disagree on it if two put it in opposite orders, each by more than any stated margin, and it's otherwise too close to tell if one is within that margin. Signs are counted likewise. A percentage is null where the mean size is within the margin. Agreement between methods doesn't show that they're right.", "quantities": [{"quantity": "the vertical ionisation energy, in eV", "methods_and_checks": ["Single points in PySCF, in a triple-zeta basis with diffuse functions (quadruple zeta for CCSD(T)), on ωB97X-D3(BJ) structures, with a shared spin–orbit shift and, unless the value is vertical, zero-point energy. A member may never have been made. The check that follows covers only the members that are marked as within it. On 24 measured vertical ionisation energies of transition metals' compounds (d⁰ and d¹⁰ halides and oxides, metallocenes and two carbonyls), ωB97M-V is off by a mean of 0.22 eV (2.3%), which passes the limit of 5% that was set beforehand, as do its trends."], "members": [{"member": "Ru(C2H4)(CO)4 (L = C2H4, ethylene)", "ωB97M-V": 8.26, "PBE0-D3(BJ)": 8.38, "r²SCAN-D4": 8.44, "B2GP-PLYP-D3(BJ)": 8.61}, {"member": "Ru(vtms)(CO)4 (L = vtms, vinyltrimethylsilane)", "ωB97M-V": 7.97, "PBE0-D3(BJ)": 8.02, "r²SCAN-D4": 8.03, "B2GP-PLYP-D3(BJ)": 8.31}, {"member": "Ru(C2Me2)(CO)4 (L = C2Me2, 2-butyne)", "ωB97M-V": 7.98, "PBE0-D3(BJ)": 8.07, "r²SCAN-D4": 8.08, "B2GP-PLYP-D3(BJ)": 8.28}, {"member": "Ru(CO)5 (L = CO, carbonyl)", "ωB97M-V": 8.44, "PBE0-D3(BJ)": 8.6, "r²SCAN-D4": 8.68, "B2GP-PLYP-D3(BJ)": 8.81}, {"member": "Ru(CO)4(N2) (L = N2, dinitrogen)", "ωB97M-V": 8.22, "PBE0-D3(BJ)": 8.41, "r²SCAN-D4": 8.51, "B2GP-PLYP-D3(BJ)": 8.62}, {"member": "Ru(CO)4(CNMe) (L = CNMe, methyl isocyanide)", "ωB97M-V": 7.65, "PBE0-D3(BJ)": 7.79, "r²SCAN-D4": 7.86, "B2GP-PLYP-D3(BJ)": 8.01}, {"member": "Ru(CO)4(PF3) (L = PF3, trifluorophosphine)", "ωB97M-V": 8.44, "PBE0-D3(BJ)": 8.54, "r²SCAN-D4": 8.55, "B2GP-PLYP-D3(BJ)": 8.74}, {"member": "Ru(CO)4(PH3) (L = PH3, phosphine)", "ωB97M-V": 7.85, "PBE0-D3(BJ)": 7.95, "r²SCAN-D4": 8.0, "B2GP-PLYP-D3(BJ)": 8.17}, {"member": "Ru(CO)4(PMe3) (L = PMe3, trimethylphosphine)", "ωB97M-V": 7.58, "PBE0-D3(BJ)": 7.67, "r²SCAN-D4": 7.73, "B2GP-PLYP-D3(BJ)": 7.94}, {"member": "Ru(CO)4(NH3) (L = NH3, ammine)", "ωB97M-V": 7.68, "PBE0-D3(BJ)": 7.81, "r²SCAN-D4": 7.88, "B2GP-PLYP-D3(BJ)": 8.04}, {"member": "Ru(CO)4(NMe3) (L = NMe3, trimethylamine)", "ωB97M-V": 7.54, "PBE0-D3(BJ)": 7.64, "r²SCAN-D4": 7.71, "B2GP-PLYP-D3(BJ)": 7.88}, {"member": "Ru(CO)4(py) (L = py, pyridine)", "ωB97M-V": 7.34, "PBE0-D3(BJ)": 7.46, "r²SCAN-D4": 7.53, "B2GP-PLYP-D3(BJ)": 7.7}, {"member": "Ru(CO)4(NCMe) (L = NCMe, acetonitrile)", "ωB97M-V": 7.44, "PBE0-D3(BJ)": 7.59, "r²SCAN-D4": 7.67, "B2GP-PLYP-D3(BJ)": 7.84}, {"member": "Ru(CO)4(OH2) (L = OH2, aqua)", "ωB97M-V": 7.81, "PBE0-D3(BJ)": 7.94, "r²SCAN-D4": 8.01, "B2GP-PLYP-D3(BJ)": 8.17}, {"member": "Ru(CO)4(thf) (L = thf, tetrahydrofuran)", "ωB97M-V": 7.51, "PBE0-D3(BJ)": 7.63, "r²SCAN-D4": 7.7, "B2GP-PLYP-D3(BJ)": 7.87}, {"member": "Ru(CO)4(SMe2) (L = SMe2, dimethyl sulfide)", "ωB97M-V": 7.63, "PBE0-D3(BJ)": 7.74, "r²SCAN-D4": 7.8, "B2GP-PLYP-D3(BJ)": 7.99}], "agreement": {"margin": 0.05, "all methods": {"on_each_member's_sign": {"agree": 16, "disagree": 0}, "on_each_pair's_order": {"agree": 104, "disagree": 0, "too_close_to_tell": 16}}, "PBE0-D3(BJ) against ωB97M-V": {"on_each_member's_sign": {"agree": 16, "disagree": 0}, "on_each_pair's_order": {"agree": 107, "disagree": 0, "too_close_to_tell": 13}, "mean_difference": 0.119, "mean_absolute_difference_as_percent_of_the_mean_size": 1.5, "mean_absolute_difference_in_changes_between_members_as_percent_of_their_mean_size": 9.0}, "r²SCAN-D4 against ωB97M-V": {"on_each_member's_sign": {"agree": 16, "disagree": 0}, "on_each_pair's_order": {"agree": 104, "disagree": 0, "too_close_to_tell": 16}, "mean_difference": 0.178, "mean_absolute_difference_as_percent_of_the_mean_size": 2.3, "mean_absolute_difference_in_changes_between_members_as_percent_of_their_mean_size": 15.7}, "B2GP-PLYP-D3(BJ) against ωB97M-V": {"on_each_member's_sign": {"agree": 16, "disagree": 0}, "on_each_pair's_order": {"agree": 108, "disagree": 0, "too_close_to_tell": 12}, "mean_difference": 0.352, "mean_absolute_difference_as_percent_of_the_mean_size": 4.5, "mean_absolute_difference_in_changes_between_members_as_percent_of_their_mean_size": 7.6}}}, {"quantity": "the adiabatic ionisation energy, in eV", "methods_and_checks": ["Single points in PySCF, in a triple-zeta basis with diffuse functions (quadruple zeta for CCSD(T)), on ωB97X-D3(BJ) structures, with a shared spin–orbit shift and, unless the value is vertical, zero-point energy. A member may never have been made. Each ion has the lowest form that any start reached. Other isomers weren't searched for, and may lie lower. The check that follows covers only the members that are marked as within it. On 23 measured adiabatic ionisation energies of transition metals' compounds (small oxides, carbonyls, Cp compounds and three monofluorides), ωB97M-V is off by a mean of 0.22 eV (2.9%), which passes the limit of 5% that was set beforehand, as do its trends."], "members": [{"member": "Ru(C2H4)(CO)4 (L = C2H4, ethylene)", "ωB97M-V": 7.37, "PBE0-D3(BJ)": 7.52, "r²SCAN-D4": 7.65, "B2GP-PLYP-D3(BJ)": 7.74}, {"member": "Ru(vtms)(CO)4 (L = vtms, vinyltrimethylsilane)", "ωB97M-V": 7.13, "PBE0-D3(BJ)": 7.24, "r²SCAN-D4": 7.38, "B2GP-PLYP-D3(BJ)": 7.52}, {"member": "Ru(C2Me2)(CO)4 (L = C2Me2, 2-butyne)", "ωB97M-V": 6.99, "PBE0-D3(BJ)": 7.15, "r²SCAN-D4": 7.25, "B2GP-PLYP-D3(BJ)": 7.37}, {"member": "Ru(CO)5 (L = CO, carbonyl)", "ωB97M-V": 7.39, "PBE0-D3(BJ)": 7.63, "r²SCAN-D4": 7.79, "B2GP-PLYP-D3(BJ)": 7.87}, {"member": "Ru(CO)4(N2) (L = N2, dinitrogen)", "note": "ωB97M-V lies 0.35 eV outside the other functionals' range for this value, so the main value is unsure. In smaller compounds of transition metals where it did so, CCSD(T) usually lay towards the others.", "ωB97M-V": 7.1, "PBE0-D3(BJ)": 7.45, "r²SCAN-D4": 7.69, "B2GP-PLYP-D3(BJ)": 7.7}, {"member": "Ru(CO)4(CNMe) (L = CNMe, methyl isocyanide)", "ωB97M-V": 6.64, "PBE0-D3(BJ)": 6.85, "r²SCAN-D4": 7.0, "B2GP-PLYP-D3(BJ)": 7.09}, {"member": "Ru(CO)4(PF3) (L = PF3, trifluorophosphine)", "ωB97M-V": 7.45, "PBE0-D3(BJ)": 7.59, "r²SCAN-D4": 7.69, "B2GP-PLYP-D3(BJ)": 7.84}, {"member": "Ru(CO)4(PH3) (L = PH3, phosphine)", "ωB97M-V": 6.9, "PBE0-D3(BJ)": 7.06, "r²SCAN-D4": 7.19, "B2GP-PLYP-D3(BJ)": 7.32}, {"member": "Ru(CO)4(PMe3) (L = PMe3, trimethylphosphine)", "ωB97M-V": 6.57, "PBE0-D3(BJ)": 6.71, "r²SCAN-D4": 6.84, "B2GP-PLYP-D3(BJ)": 7.0}, {"member": "Ru(CO)4(NH3) (L = NH3, ammine)", "ωB97M-V": 6.65, "PBE0-D3(BJ)": 6.84, "r²SCAN-D4": 7.0, "B2GP-PLYP-D3(BJ)": 7.09}, {"member": "Ru(CO)4(NMe3) (L = NMe3, trimethylamine)", "ωB97M-V": 6.53, "PBE0-D3(BJ)": 6.69, "r²SCAN-D4": 6.84, "B2GP-PLYP-D3(BJ)": 6.95}, {"member": "Ru(CO)4(py) (L = py, pyridine)", "ωB97M-V": 6.35, "PBE0-D3(BJ)": 6.52, "r²SCAN-D4": 6.67, "B2GP-PLYP-D3(BJ)": 6.77}, {"member": "Ru(CO)4(NCMe) (L = NCMe, acetonitrile)", "ωB97M-V": 6.41, "PBE0-D3(BJ)": 6.61, "r²SCAN-D4": 6.77, "B2GP-PLYP-D3(BJ)": 6.88}, {"member": "Ru(CO)4(OH2) (L = OH2, aqua)", "ωB97M-V": 6.73, "PBE0-D3(BJ)": 6.93, "r²SCAN-D4": 7.11, "B2GP-PLYP-D3(BJ)": 7.17}, {"member": "Ru(CO)4(thf) (L = thf, tetrahydrofuran)", "ωB97M-V": 6.48, "PBE0-D3(BJ)": 6.65, "r²SCAN-D4": 6.8, "B2GP-PLYP-D3(BJ)": 6.89}, {"member": "Ru(CO)4(SMe2) (L = SMe2, dimethyl sulfide)", "ωB97M-V": 6.63, "PBE0-D3(BJ)": 6.79, "r²SCAN-D4": 6.94, "B2GP-PLYP-D3(BJ)": 7.07}], "agreement": {"margin": 0.05, "all methods": {"on_each_member's_sign": {"agree": 16, "disagree": 0}, "on_each_pair's_order": {"agree": 106, "disagree": 1, "too_close_to_tell": 13}}, "PBE0-D3(BJ) against ωB97M-V": {"on_each_member's_sign": {"agree": 16, "disagree": 0}, "on_each_pair's_order": {"agree": 111, "disagree": 0, "too_close_to_tell": 9}, "mean_difference": 0.182, "mean_absolute_difference_as_percent_of_the_mean_size": 2.7, "mean_absolute_difference_in_changes_between_members_as_percent_of_their_mean_size": 13.0}, "r²SCAN-D4 against ωB97M-V": {"on_each_member's_sign": {"agree": 16, "disagree": 0}, "on_each_pair's_order": {"agree": 107, "disagree": 1, "too_close_to_tell": 12}, "mean_difference": 0.331, "mean_absolute_difference_as_percent_of_the_mean_size": 4.8, "mean_absolute_difference_in_changes_between_members_as_percent_of_their_mean_size": 20.1}, "B2GP-PLYP-D3(BJ) against ωB97M-V": {"on_each_member's_sign": {"agree": 16, "disagree": 0}, "on_each_pair's_order": {"agree": 109, "disagree": 0, "too_close_to_tell": 11}, "mean_difference": 0.434, "mean_absolute_difference_as_percent_of_the_mean_size": 6.4, "mean_absolute_difference_in_changes_between_members_as_percent_of_their_mean_size": 12.9}}}, {"quantity": "the adiabatic electron affinity, in eV", "methods_and_checks": ["Single points in PySCF, in a triple-zeta basis with diffuse functions (quadruple zeta for CCSD(T)), on ωB97X-D3(BJ) structures, with a shared spin–orbit shift and, unless the value is vertical, zero-point energy. A member may never have been made. Each ion has the lowest form that any start reached. Other isomers weren't searched for, and may lie lower. The check that follows covers only the members that are marked as within it. On 36 measured adiabatic electron affinities of transition metals' compounds (mostly oxides and carbonyls, with only two halides), ωB97M-V is off by a mean of 0.20 eV (9.8%), which passes the limit of 12% that was set beforehand, as do its trends."], "members": [{"member": "Ru(C2H4)(CO)4 (L = C2H4, ethylene)", "note": "Ru(C2H4)(CO)4⁻ has 2 stretched or broken Ru–C bonds (4.10, 4.73 Å). Without the long bonds, its pieces are C4O4Ru (Hirshfeld charge -0.94) and C2H4 (Hirshfeld charge -0.06). So this value isn't comparable with an intact ion's.", "ωB97M-V": 0.56, "PBE0-D3(BJ)": 0.82, "r²SCAN-D4": 0.99, "B2GP-PLYP-D3(BJ)": 0.84}, {"member": "Ru(vtms)(CO)4 (L = vtms, vinyltrimethylsilane)", "ωB97M-V": 0.62, "PBE0-D3(BJ)": 0.84, "r²SCAN-D4": 1.03, "B2GP-PLYP-D3(BJ)": 0.78}, {"member": "Ru(C2Me2)(CO)4 (L = C2Me2, 2-butyne)", "note": "Ru(C2Me2)(CO)4⁻ has 2 stretched or broken Ru–C bonds (4.36, 4.70 Å). Without the long bonds, its pieces are C4O4Ru (Hirshfeld charge -0.94) and C4H6 (Hirshfeld charge -0.06). So this value isn't comparable with an intact ion's.", "ωB97M-V": 0.71, "PBE0-D3(BJ)": 0.93, "r²SCAN-D4": 1.13, "B2GP-PLYP-D3(BJ)": 0.99}, {"member": "Ru(CO)5 (L = CO, carbonyl)", "ωB97M-V": 0.56, "PBE0-D3(BJ)": 0.81, "r²SCAN-D4": 1.01, "B2GP-PLYP-D3(BJ)": 0.73}, {"member": "Ru(CO)4(N2) (L = N2, dinitrogen)", "note": "Ru(CO)4(N2)⁻ has 1 stretched or broken Ru–N bond (4.26 Å). Without the long bond, its pieces are C4O4Ru (Hirshfeld charge -0.99) and N2 (Hirshfeld charge -0.01). So this value isn't comparable with an intact ion's.", "ωB97M-V": 1.49, "PBE0-D3(BJ)": 1.63, "r²SCAN-D4": 1.76, "B2GP-PLYP-D3(BJ)": 1.71}, {"member": "Ru(CO)4(CNMe) (L = CNMe, methyl isocyanide)", "note": "Ru(CO)4(CNMe)⁻ has 1 stretched or broken Ru–C bond (6.49 Å). Without the long bond, its pieces are C4O4Ru (Hirshfeld charge -0.94) and C2H3N (Hirshfeld charge -0.06). So this value isn't comparable with an intact ion's.", "ωB97M-V": 0.54, "PBE0-D3(BJ)": 0.64, "r²SCAN-D4": 0.81, "B2GP-PLYP-D3(BJ)": 0.66}, {"member": "Ru(CO)4(PF3) (L = PF3, trifluorophosphine)", "ωB97M-V": 0.72, "PBE0-D3(BJ)": 0.93, "r²SCAN-D4": 1.09, "B2GP-PLYP-D3(BJ)": 0.85}, {"member": "Ru(CO)4(PH3) (L = PH3, phosphine)", "note": "Ru(CO)4(PH3)⁻ has 1 stretched or broken Ru–P bond (4.18 Å). Without the long bond, its pieces are C4O4Ru (Hirshfeld charge -0.94) and PH3 (Hirshfeld charge -0.06). So this value isn't comparable with an intact ion's.", "ωB97M-V": 0.63, "PBE0-D3(BJ)": 0.81, "r²SCAN-D4": 1.03, "B2GP-PLYP-D3(BJ)": 0.73}, {"member": "Ru(CO)4(PMe3) (L = PMe3, trimethylphosphine)", "note": "Ru(CO)4(PMe3)⁻ has 1 stretched or broken Ru–P bond (4.69 Å). Without the long bond, its pieces are C4O4Ru (Hirshfeld charge -0.91) and C3H9P (Hirshfeld charge -0.09). So this value isn't comparable with an intact ion's.", "ωB97M-V": 0.12, "PBE0-D3(BJ)": 0.21, "r²SCAN-D4": 0.4, "B2GP-PLYP-D3(BJ)": 0.09}, {"member": "Ru(CO)4(NH3) (L = NH3, ammine)", "note": "Ru(CO)4(NH3)⁻ has 1 stretched or broken Ru–N bond (4.04 Å). Without the long bond, its pieces are C4O4Ru (Hirshfeld charge -0.97) and NH3 (Hirshfeld charge -0.03). So this value isn't comparable with an intact ion's.", "ωB97M-V": 1.01, "PBE0-D3(BJ)": 1.22, "r²SCAN-D4": 1.37, "B2GP-PLYP-D3(BJ)": 1.25}, {"member": "Ru(CO)4(NMe3) (L = NMe3, trimethylamine)", "note": "Ru(CO)4(NMe3)⁻ has 1 stretched or broken Ru–N bond (4.78 Å). Without the long bond, its pieces are C4O4Ru (Hirshfeld charge -0.96) and C3H9N (Hirshfeld charge -0.04). So this value isn't comparable with an intact ion's.", "ωB97M-V": 0.85, "PBE0-D3(BJ)": 1.1, "r²SCAN-D4": 1.22, "B2GP-PLYP-D3(BJ)": 1.01}, {"member": "Ru(CO)4(py) (L = py, pyridine)", "note": "Ru(CO)4(py)⁻ has 1 stretched or broken Ru–N bond (6.94 Å). Without the long bond, its pieces are C4O4Ru (Hirshfeld charge -0.91) and C5H5N (Hirshfeld charge -0.09). So this value isn't comparable with an intact ion's.", "ωB97M-V": 1.0, "PBE0-D3(BJ)": 1.22, "r²SCAN-D4": 1.33, "B2GP-PLYP-D3(BJ)": 1.17}, {"member": "Ru(CO)4(NCMe) (L = NCMe, acetonitrile)", "note": "Ru(CO)4(NCMe)⁻ has 1 stretched or broken Ru–N bond (6.51 Å). Without the long bond, its pieces are C4O4Ru (Hirshfeld charge -0.95) and C2H3N (Hirshfeld charge -0.05). So this value isn't comparable with an intact ion's.", "ωB97M-V": 1.3, "PBE0-D3(BJ)": 1.46, "r²SCAN-D4": 1.61, "B2GP-PLYP-D3(BJ)": 1.5}, {"member": "Ru(CO)4(OH2) (L = OH2, aqua)", "note": "Ru(CO)4(OH2)⁻ has 1 stretched or broken Ru–O bond (3.48 Å). Without the long bond, its pieces are C4O4Ru (Hirshfeld charge -0.94) and OH2 (Hirshfeld charge -0.06). So this value isn't comparable with an intact ion's.", "ωB97M-V": 1.69, "PBE0-D3(BJ)": 1.94, "r²SCAN-D4": 2.04, "B2GP-PLYP-D3(BJ)": 2.0}, {"member": "Ru(CO)4(thf) (L = thf, tetrahydrofuran)", "note": "Ru(CO)4(thf)⁻ has 1 stretched or broken Ru–O bond (5.32 Å). Without the long bond, its pieces are C4O4Ru (Hirshfeld charge -0.92) and C4H8O (Hirshfeld charge -0.08). So this value isn't comparable with an intact ion's.", "ωB97M-V": 1.34, "PBE0-D3(BJ)": 1.62, "r²SCAN-D4": 1.72, "B2GP-PLYP-D3(BJ)": 1.59}, {"member": "Ru(CO)4(SMe2) (L = SMe2, dimethyl sulfide)", "note": "Ru(CO)4(SMe2)⁻ has 1 stretched or broken C–S bond (3.35 Å) and 1 new C–C contact at a bonding distance (1.53 Å). So this value isn't comparable with an intact ion's. That form came from a start with a ligand already split, which anions with most other ligands didn't have.", "ωB97M-V": 1.22, "PBE0-D3(BJ)": 1.37, "r²SCAN-D4": 1.48, "B2GP-PLYP-D3(BJ)": 1.09}], "agreement": {"margin": 0.05, "all methods": {"on_each_member's_sign": {"agree": 16, "disagree": 0}, "on_each_pair's_order": {"agree": 104, "disagree": 4, "too_close_to_tell": 12}}, "PBE0-D3(BJ) against ωB97M-V": {"on_each_member's_sign": {"agree": 16, "disagree": 0}, "on_each_pair's_order": {"agree": 108, "disagree": 0, "too_close_to_tell": 12}, "mean_difference": 0.199, "mean_absolute_difference_as_percent_of_the_mean_size": 22.2, "mean_absolute_difference_in_changes_between_members_as_percent_of_their_mean_size": 13.6}, "r²SCAN-D4 against ωB97M-V": {"on_each_member's_sign": {"agree": 16, "disagree": 0}, "on_each_pair's_order": {"agree": 108, "disagree": 0, "too_close_to_tell": 12}, "mean_difference": 0.354, "mean_absolute_difference_as_percent_of_the_mean_size": 39.4, "mean_absolute_difference_in_changes_between_members_as_percent_of_their_mean_size": 14.9}, "B2GP-PLYP-D3(BJ) against ωB97M-V": {"on_each_member's_sign": {"agree": 16, "disagree": 0}, "on_each_pair's_order": {"agree": 105, "disagree": 4, "too_close_to_tell": 11}, "mean_difference": 0.164, "mean_absolute_difference_as_percent_of_the_mean_size": 20.5, "mean_absolute_difference_in_changes_between_members_as_percent_of_their_mean_size": 25.7}}}, {"quantity": "the peak of the total cross section for ionisation by electrons, in Å²", "methods_and_checks": ["The binary-encounter-Bethe (BEB) model, on PySCF's Hartree–Fock orbitals with its threshold moved to DFT's ionisation energy, or on G₀W₀'s levels from ωB97X-D3(BJ). Both have core potentials beyond Ne. On 1 measured peak cross section of a transition metal's compound, BEB on Hartree–Fock's levels is off by 0.30 Å² (2.0%), but that is too few to judge."], "members": [{"member": "Ru(C2H4)(CO)4 (L = C2H4, ethylene)", "BEB on Hartree–Fock's levels": 19.8, "BEB on G₀W₀'s levels": 23.6}, {"member": "Ru(vtms)(CO)4 (L = vtms, vinyltrimethylsilane)", "BEB on Hartree–Fock's levels": 30.9, "BEB on G₀W₀'s levels": 36.4}, {"member": "Ru(C2Me2)(CO)4 (L = C2Me2, 2-butyne)", "BEB on Hartree–Fock's levels": 24.3, "BEB on G₀W₀'s levels": 28.8}, {"member": "Ru(CO)5 (L = CO, carbonyl)", "BEB on Hartree–Fock's levels": 17.3, "BEB on G₀W₀'s levels": 20.3}, {"member": "Ru(CO)4(N2) (L = N2, dinitrogen)", "BEB on Hartree–Fock's levels": 17.6, "BEB on G₀W₀'s levels": 20.6}, {"member": "Ru(CO)4(CNMe) (L = CNMe, methyl isocyanide)", "BEB on Hartree–Fock's levels": 21.4, "BEB on G₀W₀'s levels": 25.1}, {"member": "Ru(CO)4(PF3) (L = PF3, trifluorophosphine)", "BEB on Hartree–Fock's levels": 19.1, "BEB on G₀W₀'s levels": 23.0}, {"member": "Ru(CO)4(PH3) (L = PH3, phosphine)", "BEB on Hartree–Fock's levels": 19.3, "BEB on G₀W₀'s levels": 22.9}, {"member": "Ru(CO)4(PMe3) (L = PMe3, trimethylphosphine)", "BEB on Hartree–Fock's levels": 26.8, "BEB on G₀W₀'s levels": 31.4}, {"member": "Ru(CO)4(NH3) (L = NH3, ammine)", "BEB on Hartree–Fock's levels": 18.7, "BEB on G₀W₀'s levels": 22.0}, {"member": "Ru(CO)4(NMe3) (L = NMe3, trimethylamine)", "BEB on Hartree–Fock's levels": 25.4, "BEB on G₀W₀'s levels": 29.8}, {"member": "Ru(CO)4(py) (L = py, pyridine)", "BEB on Hartree–Fock's levels": 26.7, "BEB on G₀W₀'s levels": 31.7}, {"member": "Ru(CO)4(NCMe) (L = NCMe, acetonitrile)", "BEB on Hartree–Fock's levels": 21.7, "BEB on G₀W₀'s levels": 25.4}, {"member": "Ru(CO)4(OH2) (L = OH2, aqua)", "BEB on Hartree–Fock's levels": 17.6, "BEB on G₀W₀'s levels": 21.0}, {"member": "Ru(CO)4(thf) (L = thf, tetrahydrofuran)", "BEB on Hartree–Fock's levels": 26.0, "BEB on G₀W₀'s levels": 30.9}, {"member": "Ru(CO)4(SMe2) (L = SMe2, dimethyl sulfide)", "BEB on Hartree–Fock's levels": 23.8, "BEB on G₀W₀'s levels": 28.3}], "agreement": {"BEB on G₀W₀'s levels against BEB on Hartree–Fock's levels": {"on_each_member's_sign": {"agree": 16, "disagree": 0}, "on_each_pair's_order": {"agree": 117, "disagree": 2, "too_close_to_tell": 1}, "mean_difference": 4.05, "mean_absolute_difference_as_percent_of_the_mean_size": 18.2, "mean_absolute_difference_in_changes_between_members_as_percent_of_their_mean_size": 18.3}}}, {"quantity": "the mean static electronic polarisability, in Å³", "methods_and_checks": ["ωB97M-V without its VV10 term, in PySCF, with all electrons in x2c-TZVPPall and diffuse functions. The polarisability is the electronic part alone, from the dipole in small static fields. The check that follows covers only the members that are marked as within it. On 16 measured polarisabilities (of hydrides, halides, three metallocenes and OsO4), ωB97M-V is off by a mean of 0.31 Å³ (3.6%), which passes the limit of 6% that was set beforehand, as do its trends."], "members": [{"member": "Ru(C2H4)(CO)4 (L = C2H4, ethylene)", "ωB97M-V": 18.0}, {"member": "Ru(vtms)(CO)4 (L = vtms, vinyltrimethylsilane)", "ωB97M-V": 27.0}, {"member": "Ru(C2Me2)(CO)4 (L = C2Me2, 2-butyne)", "ωB97M-V": 21.6}, {"member": "Ru(CO)5 (L = CO, carbonyl)", "ωB97M-V": 16.6}, {"member": "Ru(CO)4(N2) (L = N2, dinitrogen)", "ωB97M-V": 16.8}, {"member": "Ru(CO)4(CNMe) (L = CNMe, methyl isocyanide)", "ωB97M-V": 20.0}, {"member": "Ru(CO)4(PF3) (L = PF3, trifluorophosphine)", "ωB97M-V": 17.8}, {"member": "Ru(CO)4(PH3) (L = PH3, phosphine)", "ωB97M-V": 18.7}, {"member": "Ru(CO)4(PMe3) (L = PMe3, trimethylphosphine)", "ωB97M-V": 23.7}, {"member": "Ru(CO)4(NH3) (L = NH3, ammine)", "ωB97M-V": 16.6}, {"member": "Ru(CO)4(NMe3) (L = NMe3, trimethylamine)", "ωB97M-V": 21.4}, {"member": "Ru(CO)4(py) (L = py, pyridine)", "ωB97M-V": 24.4}, {"member": "Ru(CO)4(NCMe) (L = NCMe, acetonitrile)", "ωB97M-V": 19.9}, {"member": "Ru(CO)4(OH2) (L = OH2, aqua)", "ωB97M-V": 15.9}, {"member": "Ru(CO)4(thf) (L = thf, tetrahydrofuran)", "ωB97M-V": 22.0}, {"member": "Ru(CO)4(SMe2) (L = SMe2, dimethyl sulfide)", "ωB97M-V": 21.5}]}]}